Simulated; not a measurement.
{"formula": "RbCaSb", "space_group": "P4/nmm", "property": "band gap under pressure", "method": {"name": "r²SCAN+rVV10, from cells of slightly less and more volume with the shape and atoms relaxed, at 0 K", "program": "dft", "known_error": "In our tests of r²SCAN on nine mostly stiff crystals without moments, the gap's dE/d ln V was on average 1.0 eV from the measured one and its dE/dP 7 meV per GPa, though a soft crystal's error per GPa can be many times that."}, "notes": ["The slopes leave out spin–orbit coupling, which can change them.", "The remaining notes are on the crystal's structure and ground state.", "The gap in r²SCAN+rVV10 is typically 20 to 30% too narrow, by our tests."], "caution": "Some of these results are doubtful; see the notes after them.", "values": {"gap_slope_with_pressure_meV_per_GPa": null, "gap_slope_with_log_volume_eV": null, "least_direct_gap_slope_with_log_volume_eV": null, "hydrostatic_bulk_modulus_GPa": 20.5}, "structure": {"origin_choice": 2, "cell": {"a": 5.354, "c": 8.433}, "sites": [["Rb", "2c", 0.25, 0.25, 0.365], ["Ca", "2a", 0.75, 0.25, 0], ["Sb", "2c", 0.25, 0.25, 0.803]], "relaxed_in": "r²SCAN+rVV10", "starting_structure": "a calculated one from the Materials Project"}, "ground_state": {"method": "r²SCAN+rVV10", "program": "dft", "energy_above_hull_meV_per_atom": 0, "band_gap_eV": 2.07, "band_gap_with_spin_orbit_eV": 2.02, "magnetic_order": "none"}, "notes_on_the_results": {"notes": ["With 2% less and more volume (steps of 0.02 in ln V), and the shape and atoms relaxed, the pressure changes by +0.43 and −0.39 GPa, which is a bulk modulus of 20.5 GPa. Each 1% of volume changes a by 0.34% and c by 0.33%.", "The r²SCAN+rVV10 gap changes by +6 meV when squeezed and by −63 meV when stretched. Those make no single slope. The squeezed side alone gives a dE/d ln V of −0.32 eV and the stretched side −3.14, and neither counts as a result.", "The least direct gap changes by +1 meV when squeezed and by −32 meV when stretched. Those make no single slope. The squeezed side alone gives a dE/d ln V of −0.05 eV and the stretched side −1.59, and neither counts as a result."]}, "run_times": {"this_property": ["r²SCAN+rVV10 relaxation in a fixed cell, 5 runs (6 atoms, 150 k-points): from 10 s (1 step) to 23 s (4 steps) on 4 vCPUs (AMD EPYC), summing to 79 s.", "r²SCAN+rVV10 single point with band energies, 3 runs (6 atoms, 36 k-points): from 8 s to 12 s (both of those: bands at 25 k-points) on 4 vCPUs (AMD EPYC), summing to 29 s.", "Together these used 7.2 vCPU-minutes."]}}